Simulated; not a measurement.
{"material": "CaCu4Al8", "space_group": "I4/mmm (139)", "method": "Plane-wave PAW DFT in our DFT code, on a perfect, fully ordered crystal, which may really be disordered, or stable only at another pressure or temperature. The main method, r²SCAN, relaxed it at 0 K within its space group, and searched its primitive cell for a lower electronic or magnetic state. Its Fermi surface is in r²SCAN, PBEsol, LAK (the meta-GGA of Lebeda, Aschebrock and Kümmel) and HSE06, all from that structure and any moments, with no further search. Spin–orbit coupling is left out unless it's named. The interpolated bands were cut into sheets at a row of energies, for a thermal mean at 295 K, and Chambers's formula was summed over the electrons' semiclassical orbits on them, without magnetic breakdown. Except in any section on phonons, the scattering isn't calculated. Every state is assumed to have either the same mean free path λ or the same relaxation time, whose size then cancels from the weak-field Hall coefficient. In r²SCAN, PBEsol, LAK and HSE06 the sheets are the program's coarser ones, since the run with the usual ones failed. The Hall tensors for assumed scattering in r²SCAN, PBEsol, LAK and HSE06, at 295 K, and any bands' parts of them, come instead from further runs, in which our own code summed the weak-field limit of Chambers's formula over the sheets' triangles, with no orbits. Those sheets were cut at the usual accuracy, though in r²SCAN, PBEsol, LAK and HSE06 without the program's optional refinement.", "definitions": "The Hall tensor R is that of E = (R B) × J, and is negative for electrons. Its mean is a third of its trace. The Hall density is 1/|eR|, from that mean, and counts the carriers only for a single round pocket. ρλ is the resistivity times an equal path, and its mean is that of the mean conductivity. The Hall mobility is the size of the mean R over the mean resistivity, so in an anisotropic metal it mixes directions. It's left out where the anisotropy is extreme, or puts it above the mobility for every choice of axes. The ballistic conductance is per area of the named plane. x lies along a, y in the plane of a and b, and z at right angles to both.", "tests": "Our tests, as shares of a Hall tensor's largest component (or of 0.5e-10 m³/C, if that is more), for assumed scattering: in the main method, finer meshes and sheets moved about 4,000 metals' tensors at 0 K by a median 0.3%, about one in 100 by over 10%, and the worst by 56%. Our own sum over the triangles stands in for the orbits where the usual sheets failed, where ρλ differs over tenfold between directions, or where the tensors at 0 and 295 K lie very far apart. In PBEsol, VASP with BoltzTraP2 repeated 131 cells of up to 8 atoms within a median 2.5% for equal paths and 5% for equal times, though a tenth were over about 20% off, and the worst 73%. The finer settings moved the mean transverse magnetoresistance at 100 T nm by a median 0.3% of itself and up to 20%, where it's over 0.001%. HSE06's k-mesh is twice as coarse as the others', and neither it nor the phonons' meshes were tested.", "lab_check": "Our Hall coefficients missed their lab check, which was fixed beforehand for equal paths. In 15 nonmagnetic compounds at room temperature, two of them silicides and none an aluminide, the main method's differed from the measured ones by a median 59%, with one sign wrong, and 5 of 14 elements' signs were wrong too. For equal times the compounds' differed by 57%, with no sign wrong. With the phonons' own scattering they differed by 39%, with no sign wrong, in the 14 that gave a value. Most of the measurements are of films or were read off figures, and three doubtful ones were left out. Other studies of three of our worst misses, which we looked for only afterwards, differ from those used by up to tenfold and lie nearer to ours, so these figures may overstate our errors up to twofold.", "series": ["Crystals in I4/mmm with 4+4 Al, 4 Cu and 1 X in the primitive cell: Hall coefficients"], "doubts": ["Some of these results are doubtful; see the notes after them."], "with_the_phonons'_scattering": "Its phonons weren't calculated, so its stability is unchecked too.", "Hall_coefficient_at_295_K_for_assumed_scattering_1e-10_m3_C": {"r²SCAN": {"equal_mean_free_paths": {"field along a": 5.39, "field along c": 0.526, "mean": 3.77}, "equal_relaxation_times": {"field along a": 6.44, "field along c": 2.51, "mean": 5.13}}, "PBEsol": {"equal_mean_free_paths": {"field along a": 5.1, "field along c": -0.365, "mean": 3.28}, "equal_relaxation_times": {"field along a": 6.11, "field along c": 1.3, "mean": 4.5}}, "LAK": {"equal_mean_free_paths": {"field along a": 5.43, "field along c": 0.345, "mean": 3.73}, "equal_relaxation_times": {"field along a": 6.35, "field along c": 2.42, "mean": 5.04}}, "HSE06": {"equal_mean_free_paths": {"field along a": 5.14, "field along c": -0.701, "mean": 3.2}, "equal_relaxation_times": {"field along a": 6.23, "field along c": 0.864, "mean": 4.44}}}, "its_mean_for_equal_paths": {"sign": "All 4 methods with a value have it positive, though they share that assumption.", "range_across_methods_1e-10_m3_C": 0.57, "as_percent_of_their_mean_size": 16.0}, "from_that_mean": {"r²SCAN": {"sign": "as of holes", "Hall_density_1e22_per_cm3": 1.66, "Hall_density_per_atom": 0.25, "Hall_mobility_for_each_nm_of_path_cm2_V_s": 2.0}, "PBEsol": {"sign": "as of holes", "Hall_density_1e22_per_cm3": 1.91, "Hall_density_per_atom": 0.288, "Hall_mobility_for_each_nm_of_path_cm2_V_s": 1.81}, "LAK": {"sign": "as of holes", "Hall_density_1e22_per_cm3": 1.67, "Hall_density_per_atom": 0.252, "Hall_mobility_for_each_nm_of_path_cm2_V_s": 1.96}, "HSE06": {"sign": "as of holes", "Hall_density_1e22_per_cm3": 1.95, "Hall_density_per_atom": 0.295, "Hall_mobility_for_each_nm_of_path_cm2_V_s": 1.72}}, "by_band_in_r²SCAN_for_equal_paths": {"about": "The bands near the Fermi level, upwards in energy, but for those with next to no part. Two that a screw axis sticks together on a face of the zone count as one.", "bands": [{"percent_of_the_conductivity": 2.3, "part_of_the_mean_Hall_coefficient_1e-10_m3_C": 0.792}, {"percent_of_the_conductivity": 58.6, "part_of_the_mean_Hall_coefficient_1e-10_m3_C": 9.21}, {"percent_of_the_conductivity": 38.9, "part_of_the_mean_Hall_coefficient_1e-10_m3_C": -6.07}, {"percent_of_the_conductivity": 0.2, "part_of_the_mean_Hall_coefficient_1e-10_m3_C": -0.165}]}, "magnetoresistance": {"about": "The rise of the resistivity in a field, in % and to no finer than 0.001, for equal paths. It depends only on the field times the path. A mean is over fields and currents along x, y and z. These values have no lab check.", "transverse_mean": {"r²SCAN": {"100 T nm": 3.6, "1000 T nm": 87.0}, "PBEsol": {"100 T nm": 3.9, "1000 T nm": 90.0}, "LAK": {"100 T nm": 3.6, "1000 T nm": 86.0}, "HSE06": {"100 T nm": 4.0, "1000 T nm": 90.0}}, "longitudinal_mean": {"r²SCAN": {"100 T nm": 1.3, "1000 T nm": 17.0}, "PBEsol": {"100 T nm": 1.6, "1000 T nm": 20.0}, "LAK": {"100 T nm": 1.3, "1000 T nm": 16.0}, "HSE06": {"100 T nm": 1.6, "1000 T nm": 19.0}}, "in_r²SCAN_at_100_T_nm": {"field along x": {"current along x": 1.4, "current along y": 3.9, "current along z": 3.5}, "field along y": {"current along x": 3.9, "current along y": 1.4, "current along z": 3.5}, "field along z": {"current along x": 3.4, "current along y": 3.4, "current along z": 1.1}}}, "Fermi_surface": {"r²SCAN": {"rho_lambda_1e-16_ohm_m2": {"along a": 18.7, "along c": 19.1, "mean": 18.8}, "mean_speed_1e5_m_s": 8.11, "ballistic_conductance_1e15_S_m2": {"(001)": 0.383, "(100)": 0.373, "(110)": 0.406, "(101)": 0.394, "(111)": 0.407}}, "PBEsol": {"rho_lambda_1e-16_ohm_m2": {"along a": 17.6, "along c": 19.2, "mean": 18.1}, "mean_speed_1e5_m_s": 7.71, "ballistic_conductance_1e15_S_m2": {"(001)": 0.39, "(100)": 0.393, "(110)": 0.431, "(101)": 0.403, "(111)": 0.418}}, "LAK": {"rho_lambda_1e-16_ohm_m2": {"along a": 18.9, "along c": 19.2, "mean": 19.0}, "mean_speed_1e5_m_s": 8.17, "ballistic_conductance_1e15_S_m2": {"(001)": 0.38, "(100)": 0.367, "(110)": 0.4, "(101)": 0.39, "(111)": 0.403}}, "HSE06": {"rho_lambda_1e-16_ohm_m2": {"along a": 17.8, "along c": 20.1, "mean": 18.5}, "mean_speed_1e5_m_s": 9.13, "ballistic_conductance_1e15_S_m2": {"(001)": 0.375, "(100)": 0.383, "(110)": 0.424, "(101)": 0.389, "(111)": 0.406}}}, "at_0_K": {"Hall_coefficient_1e-10_m3_C": {"r²SCAN": {"equal_mean_free_paths": {"field along a": 5.77, "field along c": -0.282, "mean": 3.75}, "equal_relaxation_times": {"field along a": 6.54, "field along c": 2.58, "mean": 5.22}}}, "largest_change_of_a_component_with_finer_meshes_and_sheets_in_r²SCAN": {"equal_mean_free_paths": {"1e-10_m3_C": 0.006, "percent_of_the_largest_component": 0.1}, "equal_relaxation_times": {"1e-10_m3_C": 0.006, "percent_of_the_largest_component": 0.1}}}, "copper_calculated_likewise": {"Hall_coefficient_at_295_K_1e-10_m3_C": {"with_the_phonons'_scattering": {"r²SCAN": -0.399, "PBEsol": -0.389, "RPBE": -0.477}, "equal_mean_free_paths": {"r²SCAN": -0.357, "PBEsol": -0.358, "LAK": -0.35, "HSE06": -0.375}, "equal_relaxation_times": {"r²SCAN": -0.452, "PBEsol": -0.453, "LAK": -0.444, "HSE06": -0.472}}, "transverse_magnetoresistance_at_100_T_nm_percent": {"r²SCAN": 0.027, "PBEsol": 0.027, "LAK": 0.027, "HSE06": 0.028}}, "structure_in_r²SCAN": {"conventional_cell": {"lengths_A": [8.7745, 8.7745, 5.0982], "angles_deg": [90.0, 90.0, 90.0]}, "primitive_vectors_A": [[-4.3873, 4.3873, 2.5491], [4.3873, -4.3873, 2.5491], [4.3873, 4.3873, -2.5491]], "fractional_sites": [["Ca", 0.0, 0.0, 0.0], ["Cu", 0.5, 0.5, 0.5], ["Cu", 0.0, 0.0, 0.5], ["Cu", 0.5, 0.0, 0.0], ["Cu", 0.0, 0.5, 0.0], ["Al", 0.0, 0.3481, 0.3481], ["Al", 0.0, 0.6519, 0.6519], ["Al", 0.3481, 0.0, 0.3481], ["Al", 0.6519, 0.0, 0.6519], ["Al", 0.5, 0.2794, 0.7794], ["Al", 0.5, 0.7206, 0.2206], ["Al", 0.2794, 0.5, 0.7794], ["Al", 0.7206, 0.5, 0.2206]]}, "notes_on_the_results": {"doubts": ["In r²SCAN its bands' parts of the mean Hall coefficient for equal paths nearly cancel, so unequal scattering could change even its sign."]}, "run_times": ["r²SCAN relaxation of the crystal, with a search for lower electronic states, in our DFT code (13 atoms): 393 s on 32 vCPUs (Intel Xeon).", "r²SCAN Fermi sheets at 295 K, with their orbits in a magnetic field, in our DFT code, in which at least one calculation stopped for want of memory: 128 s on 16 vCPUs (Intel Xeon).", "r²SCAN Fermi sheets at 295 K, with their orbits in a magnetic field, in our DFT code (13 atoms): 78 s on 16 vCPUs (AMD EPYC).", "r²SCAN Fermi sheets at 0 K, with their orbits in a magnetic field, in our DFT code, 2 runs (13 atoms): 78 to 213 s each on 16 vCPUs (Intel Xeon).", "PBEsol Fermi sheets at 295 K, with their orbits in a magnetic field, in our DFT code, in which at least one calculation stopped for want of memory: 124 s on 16 vCPUs (Intel Xeon).", "PBEsol Fermi sheets at 295 K, with their orbits in a magnetic field, in our DFT code (13 atoms): 105 s on 16 vCPUs (AMD EPYC).", "LAK Fermi sheets at 295 K, with their orbits in a magnetic field, in our DFT code, in which at least one calculation stopped for want of memory: 133 s on 16 vCPUs (Intel Xeon).", "LAK Fermi sheets at 295 K, with their orbits in a magnetic field, in our DFT code (13 atoms): 131 s on 16 vCPUs (Intel Xeon).", "HSE06 Fermi sheets at 295 K, with their orbits in a magnetic field, in our DFT code, in which at least one calculation stopped for want of memory: 392 s on 16 vCPUs (Intel Xeon).", "HSE06 Fermi sheets at 295 K, with their orbits in a magnetic field, in our DFT code (13 atoms): 191 s on 16 vCPUs (Intel Xeon).", "r²SCAN Fermi sheets at 295 K, for the sum over their triangles, in our DFT code (13 atoms): 104 s on 16 vCPUs (AMD EPYC).", "PBEsol Fermi sheets at 295 K, for the sum over their triangles, in our DFT code (13 atoms): 62 s on 16 vCPUs (AMD EPYC).", "LAK Fermi sheets at 295 K, for the sum over their triangles, in our DFT code (13 atoms): 63 s on 16 vCPUs (AMD EPYC).", "HSE06 Fermi sheets at 295 K, for the sum over their triangles, in our DFT code (13 atoms): 175 s on 16 vCPUs (AMD EPYC)."]}